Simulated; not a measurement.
{"formula": "K2Cu(SO4)2·6H2O", "space_group": "P2_1/c", "property": "electric field gradients and quadrupole couplings", "method": {"name": "r²SCAN+U (U = 3 eV on Cu)", "program": "dft", "known_error": "In our tests on 74 crystals, none a known magnet or with a U, 83 quadrupole couplings lay typically 10% from the measured ones, but small ones can be far off, and in four salts with nearly degenerate d orbitals Fe's Mössbauer splittings were mostly 1.6 to 3 times too large."}, "notes": ["The gradients are for atoms at rest. Vzz is the tensor's principal value of largest size. A coupling is the size of eQVzz/h, for the isotope's tabulated quadrupole moment Q (Stone, IAEA, INDC(NDS)-0833, 2021). A site's number counts its element's sites in the structure's order.", "The gradients are those of the magnetic state, whose order, uneven filling of the orbitals or slight distortion can give a site a gradient or an asymmetry that the structure's symmetry forbids. Where it makes a site's atoms differ, the largest is given. An NQR line leaves out the hyperfine field of that order, which would split it.", "Our tests had no ²H. Where water or a CH₃, NH₃ or NH₄ group turns, a measured coupling is an average, and can be far smaller.", "The remaining notes are on the crystal's structure and ground state.", "In our tests on ten oxides and oxychlorides of divalent Cu, the gap in r²SCAN with a U missed measured ones by 0.4 eV on average, and was from 1.0 too narrow to 0.4 too wide.", "r²SCAN+U can choose the wrong magnetic order, or give one to a crystal that really has none."], "caution": "Some of these results are doubtful; see the notes after them.", "values": {"sites": {"K": {"Vzz_1e21_V_per_m2": 0.73, "asymmetry": 0.86, "isotope": "39K", "quadrupole_coupling_size_MHz": 1.07, "highest_NQR_line_MHz": 0.598}, "Cu": {"Vzz_1e21_V_per_m2": -20.7, "asymmetry": 0.93, "Vzz_axis": "at 90° to its shortest bond (to O)", "isotope": "63Cu", "quadrupole_coupling_size_MHz": 110, "highest_NQR_line_MHz": 62.4}, "H1": {"Vzz_1e21_V_per_m2": 3.49, "asymmetry": 0.1, "isotope": "2H", "quadrupole_coupling_size_MHz": 0.241, "highest_NQR_line_MHz": 0.187}, "H2": {"Vzz_1e21_V_per_m2": 3.29, "asymmetry": 0.1, "isotope": "2H", "quadrupole_coupling_size_MHz": 0.227, "highest_NQR_line_MHz": 0.176}, "H3": {"Vzz_1e21_V_per_m2": 3.38, "asymmetry": 0.11, "isotope": "2H", "quadrupole_coupling_size_MHz": 0.233, "highest_NQR_line_MHz": 0.181}, "H4": {"Vzz_1e21_V_per_m2": 3.23, "asymmetry": 0.11, "isotope": "2H", "quadrupole_coupling_size_MHz": 0.223, "highest_NQR_line_MHz": 0.173}, "H5": {"Vzz_1e21_V_per_m2": 3.05, "asymmetry": 0.13, "isotope": "2H", "quadrupole_coupling_size_MHz": 0.211, "highest_NQR_line_MHz": 0.165}, "H6": {"Vzz_1e21_V_per_m2": 3.06, "asymmetry": 0.13, "isotope": "2H", "quadrupole_coupling_size_MHz": 0.211, "highest_NQR_line_MHz": 0.165}, "S": {"Vzz_1e21_V_per_m2": -0.87, "asymmetry": 0.38, "isotope": "33S", "quadrupole_coupling_size_MHz": 1.47, "highest_NQR_line_MHz": 0.751}, "O1": {"Vzz_1e21_V_per_m2": -12.2, "asymmetry": 0.89, "isotope": "17O", "quadrupole_coupling_size_MHz": 7.52, "highest_NQR_line_MHz": 2.03}, "O2": {"Vzz_1e21_V_per_m2": 13.6, "asymmetry": 0.07, "isotope": "17O", "quadrupole_coupling_size_MHz": 8.44, "highest_NQR_line_MHz": 2.53}, "O3": {"Vzz_1e21_V_per_m2": -11.9, "asymmetry": 0.82, "isotope": "17O", "quadrupole_coupling_size_MHz": 7.39, "highest_NQR_line_MHz": 2.02}, "O4": {"Vzz_1e21_V_per_m2": 13.3, "asymmetry": 0.06, "isotope": "17O", "quadrupole_coupling_size_MHz": 8.24, "highest_NQR_line_MHz": 2.47}, "O5": {"Vzz_1e21_V_per_m2": -12.8, "asymmetry": 0.57, "isotope": "17O", "quadrupole_coupling_size_MHz": 7.89, "highest_NQR_line_MHz": 2.24}, "O6": {"Vzz_1e21_V_per_m2": 13.5, "asymmetry": 0.11, "isotope": "17O", "quadrupole_coupling_size_MHz": 8.36, "highest_NQR_line_MHz": 2.5}, "O7": {"Vzz_1e21_V_per_m2": 13.4, "asymmetry": 0.09, "isotope": "17O", "quadrupole_coupling_size_MHz": 8.28, "highest_NQR_line_MHz": 2.48}}}, "structure": {"cell": {"a": 6.15, "b": 12.008, "c": 9.016, "beta": 104.13}, "sites": [["K", "4e", 0.3422, 0.1547, 0.6229], ["Cu", "2a", 0, 0, 0], ["H", "4e", -0.0023, 0.1947, 0.8381], ["H", "4e", 0.0767, 0.6028, 0.7859], ["H", "4e", 0.0872, 0.1238, 0.243], ["H", "4e", 0.3169, 0.0884, 0.2065], ["H", "4e", 0.3184, 0.6415, 0.5326], ["H", "4e", 0.3266, 0.5582, 0.398], ["S", "4e", 0.2807, 0.6339, 0.0992], ["O", "4e", 0.0359, 0.1201, 0.809], ["O", "4e", 0.0541, 0.6658, 0.1155], ["O", "4e", 0.1633, 0.1141, 0.16], ["O", "4e", 0.2637, 0.5715, 0.956], ["O", "4e", 0.2879, 0.5638, 0.4978], ["O", "4e", 0.3936, 0.5619, 0.2301], ["O", "4e", 0.4196, 0.7354, 0.101]], "relaxed_in": "r²SCAN+U (U = 3 eV on Cu)", "starting_structure": "a measured one from the Crystallography Open Database"}, "ground_state": {"method": "r²SCAN+U", "program": "dft", "energy_above_hull_meV_per_atom": 0, "magnetic_order": "ferromagnetic", "kind_of_order_is_decided_in_this_method": false}, "notes_on_the_results": {"notes": ["By Löwdin's projections, Cu's d orbitals hold 9.20 electrons, and dxy + dx²−y² − (dxz + dyz)/2 − dz² is −0.67, with z along the axis of Vzz. These counts move charge from anions to cations, so they compare only between sites with like neighbours, and to about 0.03 electron. A positive imbalance makes Vzz more positive, but uneven p orbitals, which aren't counted, often outweigh it.", "Where the asymmetry is near 1, Vzz's sign and axis say little.", "The remaining notes are on the crystal's structure and ground state.", "The magnetic order is undecided, since the lowest states are too close to rank with confidence.", "The gap depends on the order: in r²SCAN+U and on the same k-points, another state, with opposed spins and no net moment, has a gap that is 0.06 eV wider.", "The electrons with a U may settle in several states, and this is the lowest that a search found in this cell."]}, "run_times": {"this_property": ["r²SCAN+U single point with electric field gradients (62 atoms, 72 k-points, spin-polarised): 2.1 min on 16 vCPUs (Intel Xeon).", "r²SCAN+U single point (62 atoms, 72 k-points, spin-polarised): 3.0 min on 16 vCPUs (Intel Xeon).", "Together these used 82 vCPU-minutes."]}}